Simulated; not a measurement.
{"formula": "CsRb3I4", "space_group": "Cmmm", "property": "refractive index and optical absorption", "method": {"name": "r²SCAN+rVV10 by independent particles, moved to HSE06's gap, without excitons, local fields, phonons or spin–orbit coupling", "program": "dft", "known_error": "In our tests on 54 crystals with direct gaps over 1.2 eV, it missed the refractive index measured below the gap by 3% on average, while Abbe numbers were about a quarter too high, and absorption near the edge was often only half the measured."}, "notes": ["The onsets rest on HSE06's gap, which is too narrow in such halides, and leave out excitons, which lower a real edge and so take back part of that error. In our tests on five, that gap lay from 1.5 eV under the measured edge of absorption to 0.3 above it.", "The remaining notes are on the crystal's structure and ground state.", "The gap of a halide in r²SCAN+rVV10 is typically 25 to 35% too narrow, by our tests.", "With spin–orbit coupling a gap in r²SCAN+rVV10 is usually too narrow, so it needn't be nearer the real one than the gap without."], "caution": "Some of these results are doubtful; see the notes after them.", "values": {"refractive_index_at_long_wavelengths": 1.7, "electronic_permittivity": 2.88, "refractive_index_at_589_nm": 1.73, "refractive_index_at_589_nm_by_polarisation": {"along a": 1.74, "along b": 1.73, "along c": 1.73}, "birefringence_at_long_wavelengths": 0.001, "birefringence_at_589_nm": 0.001, "abbe_number": 27, "onset_of_direct_absorption_at_1_per_μm_eV": 4.93, "onset_above_band_gap_eV": 0.02, "onset_of_direct_absorption_at_10_per_μm_eV": 5.65, "direct_absorption_at_589_nm_per_μm": 0, "efficiency_of_an_ideal_solar_cell_0.5_μm_thick_by_direct_absorption_percent": 0.0}, "structure": {"cell": {"a": 10.48, "b": 14.8, "c": 5.225}, "sites": [["Cs", "2a", 0, 0, 0], ["Rb", "2b", 0.5, 0, 0], ["Rb", "4f", 0.25, 0.25, 0.5], ["I", "4h", 0.2601, 0, 0.5], ["I", "4i", 0, 0.2549, 0]], "relaxed_in": "r²SCAN+rVV10", "starting_structure": "a calculated one from the Alexandria database"}, "ground_state": {"method": "r²SCAN+rVV10", "program": "dft", "energy_above_hull_meV_per_atom": 13, "magnetic_order": "none"}, "notes_on_the_results": {"notes": ["Every transition is moved up by 0.51 eV, which makes the least direct gap 4.91 eV, as in HSE06. That is also its band gap.", "The transition across r²SCAN+rVV10's least direct gap, at Γ, is allowed: its Kane energy 2|p|²/m is 7.24 eV, as a mean over polarisations (7.1 along a, 7.5 along b and 7.2 along c). That is summed over the 3 transitions within about 0.03 eV of the lowest.", "The polarisations' onsets lie close together: their spread, from where one reaches 1 per μm to where all do, is 0.01 eV.", "Up to 12 eV, the mean ε₂, smoothed by 0.1 eV, has peaks of 4.8 at 7.0 eV and 5.1 at 8.7 eV.", "Spin–orbit coupling, which is left out, narrows the least direct gap by 0.34 eV, and may move the onsets by as much."]}, "run_times": {"this_property": ["HSE06 single point with band energies (8 atoms, 12 k-points, bands at 4 k-points): 21 s on 16 vCPUs (Intel Xeon).", "r²SCAN+rVV10 single point with independent-particle optics (8 atoms, 54 k-points, 118 bands, k·p interpolation between the k-points): 91 s on 4 vCPUs (Intel Xeon).", "r²SCAN+rVV10 single point with independent-particle optics (8 atoms, 54 k-points, 1 k-point for the optics, 29 empty bands): 45 s on 4 vCPUs (Intel Xeon).", "Together these used 15 vCPU-minutes."]}}